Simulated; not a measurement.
{"title": "A matched pair for the selective deposition of HfO₂: Hf(NMe₂)₄, with SiMe₂(nOct)(NMe₂) as the inhibitor, on Ru(0001) and on HfO₂", "precursor": "Hf(NMe₂)₄ [tetrakis(dimethylamido)hafnium]", "inhibitor": "SiMe₂(nOct)(NMe₂) [(dimethylamino)dimethyl(octyl)silane]", "co-reactant": "H₂O [water]", "series": ["Selective deposition: Hf(NMe₂)₄ [tetrakis(dimethylamido)hafnium], after each inhibitor, on two surfaces. The first is bare Ru(0001), and the second is amorphous HfO₂ with 6.7 OH per nm²"], "method": "Plane-wave PAW DFT, on periodic slabs. Learned potentials quenched any glass and proposed the poses and paths, and r²SCAN+rVV10 refined the lowest, so it gives the structures, bond lengths and charges. The other functionals' energies are single points on those structures, with hybrids only where the slab has a gap. A lower pose or path may exist, and only a few sorts of first reaction were searched. On a layer those were up to three sorts at what is left of the surface, and one attack on the inhibitor.", "known_errors": "Such calculations failed our test of whether they predict a measured selectivity. A kinetic rule, which we fixed beforehand, turned their energies into a call of growth on one surface, on the other, or with no selectivity. It was right for 22 of 50 published cases (44%), where always saying “no selectivity” is right for 25. Of the 25 selective cases it got 6 and had 3 backwards, and it called 9 of the other 25 selective. Where all the functionals agreed it was right for 19 of 38. On 24 further cases it got 11, as does that same guess. This tests the slabs, the energies and that rule together, and says nothing of any one energy's accuracy. The simpler comparisons of rates that are given here weren't tested themselves, and neither they nor the methods' agreement should be read as a forecast of whether or where a film grows. Each surface is one small, ideal patch, which is taken to stay as it is. A rate is that of the most reactive site that was found, however scarce, so a face with few such sites can seem as reactive as one with many. Steps, grain boundaries, dirt, later reactions, the precursor's decomposition in the gas and the growth of nuclei are left out, so a ratio of first steps' rates isn't a film's selectivity. This method's transition states missed our check against measurements: r²SCAN+rVV10 put 18 of 19, mostly of small molecules on silicon and metals, lower against the gas than experiments do, and was off by 0.38 eV on average (76% of their mean size, or 3.7 decades in a rate at 250 °C), and rev-vdW-DF2 by 0.30 eV (59%). A second check judged r²SCAN+rVV10's mean errors by pass marks that we fixed beforehand. Its measurements are mostly of small molecules, and its desorptions mostly of weakly bound ones, near 200 K. The 55 free-energy barriers to desorption from metals were 22% off, mostly too high, which passes, but is no better than guessing one value for all (rev-vdW-DF2 was 30% off, mostly too low, and misses). Without Au and Ag r²SCAN+rVV10's error is 32%, which would miss. The 31 on bare oxides and graphite were 18% off, which passes (rev-vdW-DF2 was 29% off, and misses). The 20 prefactors of desorption were 1.5 decades off, mostly too high, which only just passes, but is no better than guessing one value for all. The 16 free-energy barriers to a first reaction on metals were 26% off, mostly too low, which misses (rev-vdW-DF2 was 26% off, mostly too low, and misses). The 14 free-energy barriers to a layer's decomposition on metals were 51% off, mostly too high, which misses, and is no better than guessing one value for all (rev-vdW-DF2 was 50% off, and misses). The worst was four times too high, in a perfect layer that left its fragments no free site, and 3 more layers gave no value. The 10 chances that a precursor reacts at a collision were 4.2 decades off, too high in 8, which misses, and is no better than guessing one value for all (rev-vdW-DF2 was 4.0 decades off, too high in 8, and misses). About half of those references are our estimates from the dose that saturates a face, whereas the calculation is for its best site. The 12 chances that H₂ or CH₄ reacts at a collision with a metal were 1.6 decades off, too high in 12, which passes (rev-vdW-DF2 was 1.0 decades off, too high in 10, and passes). The 43 full layers' densities were 27% off, which misses. On metals the outcome was right for 42 of 43 molecules that react on heating, and 18 of 27 that leave whole, which misses. Another 5 of its slowest cases hadn't ended. No rate was checked for a precursor of Mo, Ru or Hf, on a native oxide, or for any precursor on a layer.", "definitions": "Energies are electronic ones, in eV, with no zero-point term. A binding energy, a top and a reaction energy count from the surface and the molecule apart, and are negative where they lie lower. A reaction's top is its highest saddle, or what stands in for one, and its products may lie higher still. Its barrier is that top above the whole molecule's bound state, as it's given. No barrier was searched between that state and the gas or a path's start, so the desorption barrier is taken as the binding's size. A reaction's values are those of the site where its path was followed, and its product may lie lower at another. A table of the fastest reaction's rates takes each method's own fastest at each temperature. But on a layer each reaction's way in from the gas was followed too, and gives the top where it's the harder step. A layer's loss counts from the intact layer, with any co-reactant apart. It's that of one of the better-held molecules, so a weaker one may go sooner, and the last ones later. A method that has no value for it is given r²SCAN+rVV10's in the fates. Those and the uptakes are a freshly dosed layer's, before any co-reactant. A star marks what is bound to the surface, and ·H a molecule or ligand that has taken up a hydrogen.", "rates": {"about": "Rates are by transition-state theory, from each named method's energies on r²SCAN+rVV10's structures, with a value for each temperature. The spread is the range of the methods' logarithms. rev-vdW-DF2 and optB88-vdW are close kin, so their agreement shows little. Gases are ideal, with their translation, rigid rotation, symmetry number and spin. Calculated vibrations are r²SCAN+rVV10's harmonic ones, of the whole molecule and of the surface's light atoms that it engages. A small imaginary one counts as real, and any under 50 cm⁻¹ is raised to that. Estimated vibrations come from a rule of ours, which turns a gas's rigid motions into soft vibrations and is fitted to calculated ones, so their prefactors are only typical ones. On 919 calculated states, most of them outside that fit, it misses the free energy's thermal part by 12% on average (about 13-fold in a rate at 280 °C), and by far more with bulky ligands, so it's shifted to match a like calculated state where there is one. For a bulky precursor that is bonded or reacting on an insulator's layer, that shift instead comes from fits of ours to how tightly its structure is held, made on about 4,000 calculated states. With each face left out in turn, they miss those states' thermal part by 5% on average (about threefold in a rate at 250 °C). They're less sure in the most crowded states, and at a top that is no saddle. On a conductor's layer the same fits are used, and are less sure, since they were made on insulators. They're corrected there by half of their mean miss on the clean face, for that precursor or else for others. Every site is taken to cover 0.2 nm², to match the calculated one, to ignore its neighbours and to trap each molecule that strikes it while it's empty. Desorption follows from that by detailed balance. “At once” marks a constant over kT/h, about 10¹³ s⁻¹, where this theory fails and no spread is given. A reaction's rate is how fast an unreacted site is converted for good, if that were its only reaction. A product can fall back until its by-product leaves, or until a further step uses it up, which is assumed to take a second. Only the time that a site spends unreacted is counted, so a rate can exceed that step's. A layer's group that leaves as a molecule counts as lost only once it's in the gas. An H atom that splits off an arriving molecule on a metal is assumed not to return. The rate includes the wait for a molecule, so it can't exceed the collisions, and methods that all reach that limit may still differ on the barrier. Tunnelling, other conformers and a weakly bound molecule's free gliding are left out, so the spread isn't the whole error. These are single steps on an ideal face, and not rates of growth.", "celsius": [150, 250, 350], "pressures_Pa": {"precursor": 10, "inhibitor": 100, "co-reactant": 100}}, "surfaces": {"Ru(0001)": {"is": "bare Ru(0001)", "work_function_eV": {"r²SCAN+rVV10": 5.15}}, "HfO₂": {"is": "amorphous HfO₂ with 6.7 OH per nm²", "note": "This is one patch of 1.2 nm² of one glass, whose sites differ from each other and from other patches'.", "slab's_band_edges_from_the_vacuum_eV": {"r²SCAN+rVV10": {"highest_filled": -5.69, "lowest_empty": -1.4}, "HSE06-D3(BJ)": {"highest_filled": -6.39, "lowest_empty": -1.07}}}}, "precursor_on_the_clean_surfaces": {"Ru(0001)": {"cell": "1.01 nm², 64 atoms before the gas, 3×3 k-points and 510 eV", "doubts": ["Some of these results are doubtful; see the notes after them."], "whole_molecule": {"held_by": "3 bonds between its Hf and the face's Ru and 3 bonds between its N and the face's Ru", "shortest_distances_Å": {"its Hf to the face's Ru": 2.85, "its N to the face's Ru": 2.22}, "its_most_stretched_bond": "Hf–N, by 5%", "bader_charge_of_the_bound_molecule_e": 0.01, "binding_energy_eV": {"r²SCAN+rVV10": -4.0, "rev-vdW-DF2": -3.24, "optB88-vdW": -3.21, "spread": "0.79 eV (20%)"}, "vibrations": "calculated", "desorption": {"log10_rate_constant_per_second": {"r²SCAN+rVV10": [-23.9, -14.8, -8.6], "rev-vdW-DF2": [-14.8, -7.4, -2.5], "optB88-vdW": [-14.5, -7.2, -2.3], "spread": [9.4, 7.6, 6.3]}}}, "fastest_reaction_by_r²SCAN+rVV10_at_250_C": {"equation": "Hf(NMe₂)₄ → C₈H₂₃HfN₄* + H*, by C–H scission", "doubts": ["Some of these results are doubtful; see the notes after them."], "sort": "scission of one of its C–H bonds", "lengths_at_its_top_Å": {"C–H, parting": 1.52}, "bader_charge_of_the_gas's_atoms_at_its_end_e": -0.48, "reaction_energy_eV": {"r²SCAN+rVV10": -4.51, "rev-vdW-DF2": -3.7, "optB88-vdW": -3.55, "spread": "0.96 eV (21%)"}, "vibrations": "calculated", "notes_on_the_results": {"doubts": ["On its path the molecule comes near its periodic image, so the values include that contact."]}}, "other_reactions": [{"equation": "Hf(NMe₂)₄ → Hf(NMe₂)₃* + NMe₂*", "doubts": ["Some of these results are doubtful; see the notes after them."], "r²SCAN+rVV10": {"reaction_energy_eV": -3.94}, "notes_on_the_results": {"doubts": ["At 250 °C its product mostly falls back.", "On its path the molecule comes near its periodic image, so the values include that contact."]}}], "notes_on_the_results": {"doubts": ["The bound molecule comes within 2.8 Å of its periodic image, so its energy includes that contact."]}}, "HfO₂": {"cell": "1.19 nm², 105 atoms before the gas, 1×1 k-points and 540 eV", "doubts": ["Some of these results are doubtful; see the notes after them."], "whole_molecule": {"held_by": "1 bond between its Hf and the face's O, 1 bond between its N and the face's Hf and 1 hydrogen bond between its N and the face's H", "shortest_distances_Å": {"its Hf to the face's O": 2.13, "its N to the face's Hf": 2.33, "its N to the face's H": 1.88}, "its_most_stretched_bond": "Hf–N, by 11%", "bader_charge_of_the_bound_molecule_e": 0.07, "binding_energy_eV": {"r²SCAN+rVV10": -2.19, "rev-vdW-DF2": -1.83, "optB88-vdW": -2.14, "HSE06-D3(BJ)": -2.18, "ωB97M-V": -2.24, "spread": "0.41 eV (19%)"}, "vibrations": "calculated", "desorption": {"log10_rate_constant_per_second": {"r²SCAN+rVV10": [-2.5, 2.2, 5.5], "rev-vdW-DF2": [1.7, 5.7, 8.3], "optB88-vdW": [-1.9, 2.7, 5.9], "HSE06-D3(BJ)": [-2.4, 2.3, 5.5], "ωB97M-V": [-3.2, 1.7, 5.0], "spread": [4.9, 4.0, 3.3]}}}, "fastest_reaction_by_r²SCAN+rVV10_at_250_C": {"equation": "O–H* + Hf(NMe₂)₄ → O–Hf(NMe₂)₃* + HNMe₂", "doubts": ["Some of these results are doubtful; see the notes after them."], "sort": "exchange of its NMe₂ with the face's O–H", "lengths_at_its_top_Å": {"O–H, parting": 1.1, "H–N, forming": 1.5, "Hf–O, forming": 2.56}, "desorption_barrier_of_the_by_product_eV": {"r²SCAN+rVV10": 1.08, "rev-vdW-DF2": 0.94, "optB88-vdW": 1.08, "HSE06-D3(BJ)": 0.92, "ωB97M-V": 1.17, "spread": "0.25 eV (23%)"}, "vibrations": "calculated and estimated", "notes_on_the_results": {"doubts": ["Another proposed path, which might be lower, came to nothing in DFT."]}}, "other_reactions": [{"equation": "Hf(NMe₂)₄ → HfC₈H₂₄N₄(H)*, with what it took from the face in brackets", "no_result": "DFT followed it, but its top, its product or its rate was unsound, so its values are left out. As calculated it wasn't clearly faster than those that are given, though it might be."}, {"equation": "Hf(NMe₂)₄ → Hf(NMe₂)₃* + NMe₂*", "no_result": "DFT followed it, but its top, its product or its rate was unsound, so its values are left out. As calculated it wasn't clearly faster than those that are given, though it might be."}], "notes_on_the_results": {"doubts": ["The face has rearranged under the bound molecule, in that 1 of its Hf–O bonds parted. The binding includes that, and no barrier to it was searched for."]}}}, "inhibitor_on_the_clean_surfaces": {"Ru(0001)": {"cell": "1.57 nm², 100 atoms before the gas, 3×3 k-points and 510 eV", "doubts": ["Some of these results are doubtful; see the notes after them."], "whole_molecule": {"held_by": "1 bond between its N and the face's Ru", "shortest_distances_Å": {"its N to the face's Ru": 2.34}, "its_most_stretched_bond": "Si–N, by 5%", "bader_charge_of_the_bound_molecule_e": -0.01, "binding_energy_eV": {"r²SCAN+rVV10": -2.42, "rev-vdW-DF2": -1.87, "optB88-vdW": -2.05, "spread": "0.55 eV (23%)"}, "vibrations": "calculated", "desorption": {"log10_prefactor_per_second_at_250_C": 21.5, "log10_rate_constant_per_second": {"r²SCAN+rVV10": [-8.2, -2.5, 1.4], "rev-vdW-DF2": [-1.7, 2.8, 5.8], "optB88-vdW": [-3.8, 1.0, 4.3], "spread": [6.5, 5.3, 4.4]}}}, "fastest_reaction_by_r²SCAN+rVV10_at_250_C": {"equation": "SiMe₂(nOct)(NMe₂) → C₁₂H₂₈NSi* + H*, by C–H scission", "doubts": ["Some of these results are doubtful; see the notes after them."], "sort": "scission of one of its C–H bonds", "lengths_at_its_top_Å": {"C–H, parting": 1.45}, "bader_charge_of_the_gas's_atoms_at_its_end_e": -0.63, "reaction_energy_eV": {"r²SCAN+rVV10": -2.94, "rev-vdW-DF2": -2.38, "optB88-vdW": -2.39, "spread": "0.56 eV (19%)"}, "vibrations": "calculated", "log10_prefactor_per_second_at_250_C": 12.2, "notes_on_the_results": {"doubts": ["On its path the molecule comes near its periodic image, so the values include that contact.", "Its reaction energy is that of a lower form of the product, to which no way was calculated."]}}, "other_reactions": [{"equation": "SiMe₂(nOct)(NMe₂) → SiMe₂(nOct)* + NMe₂*", "doubts": ["Some of these results are doubtful; see the notes after them."], "r²SCAN+rVV10": {"reaction_energy_eV": -2.94}, "notes_on_the_results": {"doubts": ["No path was found.", "On its path the molecule comes near its periodic image, so the values include that contact.", "Its reaction energy is that of a lower form of the product, to which no way was calculated."]}}], "notes_on_the_results": {"doubts": ["The bound molecule comes within 2.7 Å of its periodic image, so its energy includes that contact."]}}, "HfO₂": {"cell": "2.39 nm², 210 atoms before the gas, 1×1 k-points and 540 eV", "doubts": ["Some of these results are doubtful; see the notes after them."], "whole_molecule": {"held_by": "1 hydrogen bond between its N and the face's H", "shortest_distances_Å": {"its N to the face's H": 1.68}, "bader_charge_of_the_bound_molecule_e": 0.05, "binding_energy_eV": {"r²SCAN+rVV10": -1.77, "rev-vdW-DF2": -1.54, "optB88-vdW": -2.05, "HSE06-D3(BJ)": -2.14, "ωB97M-V": -1.87, "spread": "0.60 eV (34%)"}, "vibrations": "calculated", "desorption": {"log10_prefactor_per_second_at_250_C": 20.3, "log10_rate_constant_per_second": {"r²SCAN+rVV10": [0.0, 3.9, 6.5], "rev-vdW-DF2": [2.6, 6.0, 8.3], "optB88-vdW": [-3.4, 1.1, 4.2], "HSE06-D3(BJ)": [-4.4, 0.3, 3.5], "ωB97M-V": [-1.3, 2.9, 5.7], "spread": [7.0, 5.7, 4.8]}}}, "fastest_reaction_by_r²SCAN+rVV10_at_250_C": {"equation": "O–H* + SiMe₂(nOct)(NMe₂) → O–SiMe₂(nOct)* + HNMe₂", "doubts": ["Its top is the highest structure on the lowest way through all that DFT's search calculated, and may be no true saddle.", "Some of these results are doubtful; see the notes after them."], "sort": "exchange of its NMe₂ with the face's O–H", "lengths_at_its_top_Å": {"O–H, parting": 2.19, "H–N, forming": 1.02, "Si–O, forming": 1.87}, "desorption_barrier_of_the_by_product_eV": {"r²SCAN+rVV10": 0.28, "rev-vdW-DF2": 0.24, "optB88-vdW": 0.32, "HSE06-D3(BJ)": 0.29, "ωB97M-V": 0.27, "spread": "0.08 eV (29%)"}, "vibrations": "calculated", "log10_prefactor_per_second_at_250_C": 10.9, "notes_on_the_results": {"doubts": ["An approximate top stands in for its transition state, so its rate is rough."]}}, "other_reactions": [{"equation": "SiMe₂(nOct)(NMe₂) → SiMe₂(nOct)* + NMe₂*", "r²SCAN+rVV10": {"reaction_energy_eV": -1.06}, "notes_on_the_results": {"doubts": ["At 250 °C its product mostly falls back."]}}], "notes_on_the_results": {"doubts": ["The face has rearranged under the bound molecule, in that 1 of its Hf–O bonds parted. The binding includes that, and no barrier to it was searched for."]}}}, "inhibitor_layers": {"Ru(0001)": {"form": "a layer of SiC₁₂H₂₈N from SiMe₂(nOct)(NMe₂), held by C–Ru and N–Ru bonds (SiMe₂(nOct)(NMe₂) → SiC₁₂H₂₈N* + ½ H₂)", "molecules_in_the_cell": 3, "molecules_per_nm2": 1.9, "height_Å": 9.3, "bonds_to_the_face": {"C–Ru": {"for_each_molecule": 3.0, "mean_Å": 2.22}, "N–Ru": {"for_each_molecule": 1.0, "mean_Å": 2.31}, "Si–Ru": {"for_each_molecule": 0.3, "mean_Å": 2.39}}, "share_of_the_face_hidden_from_above": 0.95, "widest_opening_from_above_Å": 1.7, "widest_opening_with_one_missing_Å": 2.0, "energy_of_adding_the_first_eV": {"r²SCAN+rVV10": -2.52, "rev-vdW-DF2": -2.01, "optB88-vdW": -2.1, "spread": "0.51 eV (20%)"}, "loss_by_heat": {"doubts": ["Only the scission of one of each molecule's Si–C bonds was searched. Its other bonds may part far sooner.", "Some of these results are doubtful; see the notes after them."], "reaction_energy_eV": {"r²SCAN+rVV10": 0.1, "rev-vdW-DF2": 0.1, "optB88-vdW": 0.2, "spread": "0.10 eV (100%)"}, "vibrations": "calculated and estimated", "log10_rate_of_crossing_its_top_per_molecule_per_second": {"r²SCAN+rVV10": [9.7, 10.3, 10.8], "rev-vdW-DF2": [10.0, 10.6, 11.0], "optB88-vdW": [8.9, 9.7, 10.3], "spread": [1.1, 0.9, 0.7]}, "notes_on_the_results": {"doubts": ["By r²SCAN+rVV10 at 250 °C its product mostly falls back, so its rate of crossing is an upper limit on its decomposing by this path.", "In C₁₂H₂₈NSi* → CH₂* + C₁₁H₂₆NSi* nothing was followed to the gas. Its products lie where the path ended, which may be far above their lowest places. So the molecule may decompose nearly as fast as it crosses that top.", "Of the layer's molecules, 1 broke further as it was packed. Only the others were tried, and the best held of those where the better-held half has none."]}}, "loss_by_H₂O": {"doubts": ["Some of these results are doubtful; see the notes after them."], "vibrations": "calculated", "notes_on_the_results": {"doubts": ["Its path passes through a minimum at -0.95 eV in r²SCAN+rVV10, and its rate includes the wait there, with another state's vibrations standing in for that minimum's.", "A stretch of its way has no located saddle, and a higher one may lie there.", "On its path the molecule comes near its periodic image, so the values include that contact.", "The layer is crowded, in that its weakest molecule gains up to 1.3 eV less than a lone one in r²SCAN+rVV10. Any one molecule's loss can relieve that, so a fast loss may only thin the layer.", "Of the layer's molecules, 1 broke further as it was packed. Only the others were tried, and the best held of those where the better-held half has none."]}}, "notes_on_the_results": {"doubts": ["In the layer with a hole other bonds changed as DFT relaxed it (1 Si–C parted), which its energy includes."]}}, "HfO₂": {"height_Å": 8.9, "bonds_to_the_face": {"Si–O": {"for_each_molecule": 1.0, "mean_Å": 1.66}}, "share_of_the_face_hidden_from_above": 0.96, "widest_opening_from_above_Å": 1.6, "widest_opening_with_one_missing_Å": 1.9, "face's_protons_left_in_the_cell": {"O–H": 5}, "energy_of_adding_the_first_eV": {"r²SCAN+rVV10": -1.78, "rev-vdW-DF2": -1.55, "optB88-vdW": -1.95, "HSE06-D3(BJ)": -2.04, "ωB97M-V": -1.89, "spread": "0.49 eV (28%)"}, "loss_by_heat": {"equation": "C₁₀H₂₃OSi* + H* → C₁₀H₂₄OSi", "doubts": ["Some of these results are doubtful; see the notes after them."], "reaction_energy_with_the_by_product_in_the_gas_eV": {"r²SCAN+rVV10": 1.83, "rev-vdW-DF2": 1.63, "optB88-vdW": 1.97, "HSE06-D3(BJ)": 1.77, "ωB97M-V": 1.92, "spread": "0.34 eV (19%)"}, "vibrations": "calculated", "log10_rate_per_molecule_per_second": {"r²SCAN+rVV10": [0.0], "rev-vdW-DF2": [1.1, 3.4, 5.0], "optB88-vdW": [-1.3, 2.8, 4.7], "HSE06-D3(BJ)": [0.0, 4.2], "ωB97M-V": [-1.1, 1.8, 3.6]}, "notes_on_the_results": {"doubts": ["The layer is crowded, in that its weakest molecule gains 0.8 eV less than a lone one in r²SCAN+rVV10. Any one molecule's loss can relieve that, so a fast loss may only thin the layer."]}}, "loss_by_H₂O": {"equation": "C₁₀H₂₃OSi* + H₂O → C₁₀H₂₄OSi + OH*", "doubts": ["Some of these results are doubtful; see the notes after them."], "vibrations": "calculated", "notes_on_the_results": {"doubts": ["A stretch of its way has no located saddle, and a higher one may lie there.", "The layer is crowded, in that its weakest molecule gains 0.8 eV less than a lone one in r²SCAN+rVV10. Any one molecule's loss can relieve that, so a fast loss may only thin the layer."]}}}}, "precursor_on_a_full_layer": {"HfO₂": {"note": "These take the layer as given, though r²SCAN+rVV10 doesn't show it to stay at 150 or 250 or 350 °C.", "cell": "1.19 nm², with 204 atoms in the slab and its layer, 1×1 k-points and a cutoff of 540 eV", "not_searched": ["The clean face's reaction Hf(NMe₂)₄ → Hf(NMe₂)₃* + NMe₂* wasn't searched here."], "whole_molecule": {"held_by": "no bond or hydrogen bond, going by distances", "shortest_distances_Å": {"its H to an inhibitor's H": 2.18}, "height_of_its_Hf_above_the_undisturbed_layer's_highest_heavy_atom_Å": -2.7, "bader_charge_of_the_bound_molecule_e": 0.01, "binding_energy_eV": {"r²SCAN+rVV10": -0.93, "rev-vdW-DF2": -0.89, "optB88-vdW": -1.37, "HSE06-D3(BJ)": -1.01, "ωB97M-V": -1.1, "spread": "0.48 eV (52%)"}, "vibrations": "estimated", "desorption": {"log10_prefactor_per_second_at_250_C": 19.1, "log10_rate_constant_per_second": {"r²SCAN+rVV10": [9.3, 11.2, 12.4], "rev-vdW-DF2": [9.9, 11.7, 12.8], "optB88-vdW": [4.1, 7.0, 8.9], "HSE06-D3(BJ)": [8.4, 10.4, 11.8], "ωB97M-V": [7.3, 9.6, 11.1], "spread": [5.8, 4.7, 3.9]}}}, "fastest_reaction_by_r²SCAN+rVV10_at_250_C": {"equation": "Hf(NMe₂)₄ → HfC₈H₂₄N₄(H)*, with what it took from the face in brackets", "doubts": ["Some of these results are doubtful; see the notes after them."], "sort": "a reaction in which the face's O–H bond parts", "lengths_at_its_top_Å": {"O–H, parting": 1.25, "N–H, forming": 1.31}, "vibrations": "estimated", "log10_prefactor_per_second_at_250_C": 7.7, "notes_on_the_results": {"doubts": ["By r²SCAN+rVV10 at 250 °C its product mostly falls back, so its rate rests on the assumed further step, and would be higher if that is quicker.", "Its saddle wasn't followed down to the reactants and the products.", "Its product has a HfC₈H₂₅N₄ with no bond to the face or the layer. Whether that would stay wasn't calculated.", "Other bonds changed too, or an inhibitor was pushed up, and the energies include that."]}}}}, "precursor_on_a_layer_with_one_molecule_missing": {"Ru(0001)": {"note": "These take the layer as given, though r²SCAN+rVV10 doesn't show it to stay at 150 or 250 or 350 °C.", "cell": "1.57 nm², with 184 atoms in the slab and its layer, 2×2 k-points and a cutoff of 510 eV", "whole_molecule": {"held_by": "no bond or hydrogen bond, going by distances", "shortest_distances_Å": {"its H to the face's Ru": 2.08}, "height_of_its_Hf_above_the_undisturbed_layer's_highest_heavy_atom_Å": -0.2, "bader_charge_of_the_bound_molecule_e": 0.02, "binding_energy_eV": {"r²SCAN+rVV10": -1.23, "rev-vdW-DF2": -1.04, "optB88-vdW": -1.28, "spread": "0.24 eV (20%)"}, "vibrations": "estimated", "desorption": {"log10_prefactor_per_second_at_250_C": 19.1, "log10_rate_constant_per_second": {"r²SCAN+rVV10": [5.8, 8.3, 10.0], "rev-vdW-DF2": [8.1, 10.2, 11.6], "optB88-vdW": [5.1, 7.8, 9.6], "spread": [3.0, 2.4, 2.0]}}}, "fastest_reaction_by_r²SCAN+rVV10_at_250_C": {"equation": "Hf(NMe₂)₄ → C₈H₂₃HfN₄* + H*, by C–H scission", "doubts": ["Some of these results are doubtful; see the notes after them."], "sort": "scission of one of its C–H bonds", "lengths_at_its_top_Å": {"C–H, parting": 1.64}, "reaction_energy_eV": {"r²SCAN+rVV10": -1.07, "rev-vdW-DF2": -0.69, "optB88-vdW": -0.77, "spread": "0.38 eV (36%)"}, "vibrations": "estimated", "log10_prefactor_per_second_at_250_C": 10.4, "notes_on_the_results": {"doubts": ["By r²SCAN+rVV10 at 250 °C its H could return within a second, so its rate holds only if that H is carried off.", "Its saddle wasn't followed down to the reactants and the products.", "The search met a form of the layer that lies 0.23 eV below the one that it was given, and its energies count from that.", "The search moved inhibitors by up to 1.6 Å across the face, and the energies include that. No barrier to those moves was calculated, so the layer may block more than this shows."]}}, "other_reactions": [{"equation": "Hf(NMe₂)₄ → Hf(NMe₂)₃* + NMe₂*", "r²SCAN+rVV10": {"reaction_energy_eV": -0.04}, "notes_on_the_results": {"doubts": ["At 250 °C its product mostly falls back.", "The search met a form of the layer that lies 0.23 eV below the one that it was given, and its energies count from that."]}}], "notes_on_the_results": {"doubts": ["The search met a form of the layer that lies 0.23 eV below the one that it was given, and its energies count from that."]}}, "HfO₂": {"note": "These take the layer as given, though r²SCAN+rVV10 doesn't show it to stay at 150 or 250 or 350 °C.", "cell": "1.19 nm², with 171 atoms in the slab and its layer, 1×1 k-points and a cutoff of 540 eV", "not_searched": ["The clean face's reaction Hf(NMe₂)₄ → Hf(NMe₂)₃* + NMe₂* wasn't searched here."], "whole_molecule": {"held_by": "no bond or hydrogen bond, going by distances", "shortest_distances_Å": {"its H to an inhibitor's C": 2.62}, "height_of_its_Hf_above_the_undisturbed_layer's_highest_heavy_atom_Å": 0.5, "bader_charge_of_the_bound_molecule_e": 0.02, "binding_energy_eV": {"r²SCAN+rVV10": -0.93, "rev-vdW-DF2": -0.87, "optB88-vdW": -1.27, "HSE06-D3(BJ)": -0.92, "ωB97M-V": -1.04, "spread": "0.40 eV (43%)"}, "vibrations": "estimated", "desorption": {"log10_prefactor_per_second_at_250_C": 19.1, "log10_rate_constant_per_second": {"r²SCAN+rVV10": [9.3, 11.2, 12.5], "rev-vdW-DF2": [10.1, 11.8, 13.0], "optB88-vdW": [5.3, 8.0, 9.7], "HSE06-D3(BJ)": [9.4, 11.3, 12.5], "ωB97M-V": [8.0, 10.1, 11.5], "spread": [4.8, 3.8, 3.3]}}}, "other_reactions": [{"equation": "Hf(NMe₂)₄ → HfC₈H₂₄N₄(H)*, with what it took from the face in brackets", "doubts": ["Some of these results are doubtful; see the notes after them."], "r²SCAN+rVV10": {"reaction_energy_eV": -0.64}, "notes_on_the_results": {"doubts": ["At 250 °C its product mostly falls back.", "Its saddle wasn't followed down to the reactants and the products.", "Its product has a HfC₈H₂₅N₄ with no bond to the face or the layer. Whether that would stay wasn't calculated.", "The search met a form of the layer that lies 0.29 eV below the one that it was given, and its energies count from that."]}}, {"doubts": ["Its top is a structure with a sum of its reacting bonds' lengths held where, in DFT's own scan along that, the force on its spring changed sign.", "Some of these results are doubtful; see the notes after them."], "r²SCAN+rVV10": {"reaction_energy_with_the_by_product_in_the_gas_eV": -0.84}, "notes_on_the_results": {"doubts": ["Its top is a constrained structure, and no saddle.", "The search met a form of the layer that lies 0.29 eV below the one that it was given, and its energies count from that.", "Other bonds changed too, or an inhibitor was pushed up, and the energies include that."]}}], "notes_on_the_results": {"doubts": ["The search met a form of the layer that lies 0.29 eV below the one that it was given, and its energies count from that."]}}}, "comparison": {"about": "These are calculated steps on ideal slabs, and no forecast of whether or where a film grows, even where the methods agree. A rule that we built on such steps called 22 of 50 published cases of selective deposition rightly (44%), where always saying “no selectivity” gets 25. What follows comes from the same states as the rates above. The precursor's uptake is how often an empty site gains it for at least a second. Where the bound molecule stays that long, every collision is assumed to count, less any that a calculated saddle before that state turns back. Otherwise it's the collisions times the chance of its likeliest reaction that leaves its central atom there. It has a range where a product can fall back or carry that atom off, or where the whole molecule, if it ignored its neighbours, would fill most sites but leaves within a second, as the further step that uses that state up takes a second or no time. Where r²SCAN+rVV10 has a by-product leave within that second, its calculated exit is the further step, and gives no range. By our own criterion the inhibitor stays where a lone molecule takes the layer's form within 100 s at 100 Pa, and then can't return to the gas within a second. A form that loses an H to a metal, or an acidic one to a bare metallic nitride's N or a metal's adsorbed O (whose hop to the metal is assumed), stays instead unless it's over 0.2 eV uphill in free energy, with that H adsorbed or gone as H₂ at 0.1 Pa, and always where we lack the H's energy. The layer is then taken to be complete, unless heat removes one of its molecules, or takes one over the top of a scission on a metal (other than a β hydrogen's), within a second, which may only thin it, and the precursor then has no rate. Nor has it where a form that wouldn't last crosses such a top, or loses one of two fragments other than H, sooner than it returns to the gas. Otherwise, where no form stays the surface is taken to be clean, though a few molecules may still break there, and where only another form does, whose layer wasn't calculated, the precursor has no rate. A layer is full by our own cut-off on what a further molecule gains, and a missing molecule's site is as it was before the inhibitor came. Further bonds, cross-links and reactions of a molecule's leftover ligands are left out, and only a few sorts of loss were searched. A form that has given off a by-product is assumed not to return, though on a hydroxylated oxide it might, by taking a neighbouring OH's proton.", "the_inhibitor's_fate": {"Ru(0001)": {"note": "These leave out a possible way of decomposing, which wasn't searched.", "r²SCAN+rVV10": ["thins or decomposes", "thins or decomposes", "thins or decomposes"], "rev-vdW-DF2": ["thins or decomposes", "thins or decomposes", "thins or decomposes"], "optB88-vdW": ["thins or decomposes", "thins or decomposes", "thins or decomposes"]}, "HfO₂": {"r²SCAN+rVV10": ["stays in another form", "thins or decomposes", "thins or decomposes"], "rev-vdW-DF2": ["reacts too slowly to stay", "thins or decomposes", "thins or decomposes"], "optB88-vdW": ["stays in another form", "thins or decomposes", "thins or decomposes"], "HSE06-D3(BJ)": ["stays in another form", "thins or decomposes", "thins or decomposes"], "ωB97M-V": ["stays in another form", "thins or decomposes", "thins or decomposes"]}}, "log10_of_the_precursor's_uptake_on_Ru(0001)_over_that_on_HfO₂": {"without the inhibitor": {"r²SCAN+rVV10": [0.0, 0.0, 0.0], "rev-vdW-DF2": [0.0, 0.0, 0.2], "optB88-vdW": [0.0, 0.0, 0.0], "spread": [0.0, 0.0, 0.2]}}, "at_250_C": {"without the inhibitor": "By r²SCAN+rVV10, on Ru(0001) the precursor binds by 4.0 eV and stays, and is assumed to be taken up at every collision, which is an upper limit, as any barrier on its way in is left out. On HfO₂ the precursor is taken up by reacting (O–H* + Hf(NMe₂)₄ → O–Hf(NMe₂)₃* + HNMe₂), at about 10^4 s⁻¹. Its calculated uptake is within tenfold on the two by all 3 methods. It's over 1 s⁻¹ on both by all 3 methods."}}, "run_times": {"about": "Measured hours of all the calculations that this pair draws on, most of which other records share. A card is a GPU.", "programs": ["dft", "dft", "PET-MAD-S 1.6.0", "dft-python", "simple-dftd3 1.7"], "r²SCAN+rVV10": {"core_hours": 5330.4}, "rev-vdW-DF2": {"core_hours": 375.28}, "optB88-vdW": {"core_hours": 431.14}, "HSE06-D3(BJ)": {"core_hours": 426.08, "card_hours": 0.08}, "ωB97M-V": {"core_hours": 1231.79, "card_hours": 0.19}, "searches, and other runs": {"core_hours": 1716.01, "card_hours": 0.51}}}